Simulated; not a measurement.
{"formula": "CeRu4Sb12", "space_group": "Im-3", "property": "relaxed structure and ground state", "method": {"name": "HSEsol", "program": "dft", "in_general": "The crystal is relaxed with density functional theory in a plane-wave PAW code, using HSEsol, a hybrid of PBEsol with a quarter of exact exchange at short range, with spin. DFT starts from a learned potential's guess (PET-MAD or PET-OMat) where that lies near the starting structure, and from the starting structure too where the guess goes far. A few collinear magnetic orders are tried wherever a moment survives, and the relaxation keeps the starting symmetry unless such an order lowers it. All this is at 0 K, for perfectly ordered crystals, without zero-point energy, spin–orbit coupling, a Hubbard U or long-range dispersion forces. Here r²SCAN relaxes each crystal first and searches its magnetic orders. HSEsol then relaxes it again on a coarser k-mesh, and its energy is corrected to the usual mesh by the change that r²SCAN shows between the two. In HSE06, where we tested it, that leaves an error of about 2 meV per atom in an insulator, and up to 20 in a metal. Where both functionals give a crystal no moments and a gap of over 0.15 eV, and r²SCAN shows that the coarser mesh displaces its structure, that is corrected in the same way.", "caveats": ["Elemental Ce has several states of the f electrons in HSEsol, and we haven't checked that the lowest is found. So a formation energy is less sure than usual.", "HSEsol keeps HSE06's screening length, which HSE06's authors chose partly by its agreement with 13 solids' measured band gaps."]}, "notes": ["Ce's 4f electrons are in the valence. Functionals often place such levels poorly, and we haven't tested HSEsol on them.", "HSEsol began from r²SCAN's result, and ran on a coarser k-mesh. Its energy is corrected to the usual mesh by the change that r²SCAN shows between the two, which in a metal leaves it uncertain by 5 to 20 meV per atom.", "Elemental Ce has several states of the f electrons in HSEsol, and we haven't checked that the lowest is found. So a formation energy is less sure than usual."], "structure": {"cell": {"a": 9.195}, "sites": [["Ce", "2a", 0, 0, 0], ["Ru", "8c", 0.25, 0.25, 0.25], ["Sb", "24g", 0, 0.158, 0.3415]], "relaxed_in": "HSEsol", "starting_structure": "a calculated one from the Materials Project", "before_relaxation": {"space_group": "Im-3", "cell": {"a": 9.377}, "sites": [["Ce", "2a", 0, 0, 0], ["Ru", "8c", 0.25, 0.25, 0.25], ["Sb", "24g", 0, 0.158, 0.3383]]}}, "values": {"volume_Å3_per_atom": 22.87, "density_g_per_cm3": 8.57, "formation_energy_eV_per_atom": -0.515, "band_gap_eV": 0.0, "magnetic_order": "ferromagnetic", "net_spin_moment_μB_per_formula_unit": 0.67, "largest_atomic_spin_moment_μB": 1.04}, "notes_on_the_results": {"notes": ["Relaxed CeRu₄Sb₁₂: space group Im-3, 17 atoms in the primitive cell, 22.87 Å³ per atom, 8.57 g/cm³", "Neighbours: Ce has 12 Sb at 3.46 Å [distorted icosahedron]. Ru has 6 Sb at 2.59 Å [octahedron, angles 84 to 96°]. Sb has 2 Ru at 2.59 Å (125° apart), 2 Sb at 2.91 and 2.92 Å and 1 Ce at 3.46 Å. The shortest Ce–Ru distance is 3.98 Å.", "Formation energy: −0.515 eV per atom, from fcc Ce (space group Fm-3m, ferromagnetic in the lowest state that our search found in HSEsol), hcp Ru (space group P6_3/mmc) and rhombohedral Sb (space group R-3m).", "Magnetism: ferromagnetic, with a net moment of 0.67 μB per formula unit (μ₀M = 0.020 T). The moments within atomic spheres, whose radii are about 0.4 of each atom's shortest bond and so grow with it, are Ce 1.04, Ru −0.06 μB. r²SCAN searched the magnetic orders from four collinear starts, and its best with opposed spins was then relaxed in HSEsol too. In HSEsol that lies 80 meV per Ce above parallel spins, give or take 850 on these k-meshes, which is too little to rank them. In r²SCAN itself, the best order with opposed spins lies 11.5 meV per Ce below parallel spins.", "r²SCAN had relaxed the crystal to 23.87 Å³ per atom.", "Band gap (HSEsol): none, so it is a metal."]}, "run_times": {"this_calculation": ["r²SCAN single point, 6 runs: from 35 s (17 atoms, 5×5×5 k-mesh, light settings) to 7.3 min (34 atoms, 4 k-points, spin-polarised) on 4 vCPUs, summing to 18 min.", "r²SCAN single point, 6 runs (spin-polarised): from 44 s (34 atoms, 54 k-points, light settings) to 9.3 min (34 atoms, 64 k-points, light settings) on 16 vCPUs, summing to 21 min.", "r²SCAN single point (34 atoms, 128 k-points, spin-polarised): 13 min on 32 vCPUs (AMD EPYC).", "r²SCAN relaxation (17 atoms, 5×5×5 k-mesh, spin-polarised, 5 steps): 3.0 min on 16 vCPUs (Intel Xeon).", "HSEsol single point, with its SCF unconverged (34 atoms, 4 k-points, spin-polarised): 1.9 min on 32 vCPUs (AMD EPYC).", "HSEsol single point, 2 runs (34 atoms, 4 k-points, spin-polarised): 8.5 to 13 min each on 32 vCPUs (AMD EPYC).", "HSEsol single point, 2 runs (17 atoms, 2×2×2 k-mesh, spin-polarised): 3.2 to 4.1 min each on 16 vCPUs (Intel Xeon).", "PBEsol+U single point, 4 runs (spin-polarised): from 14 s to 81 s (both of those: 17 atoms, 2×2×2 k-mesh) on 4 vCPUs (AMD EPYC), summing to 3.4 min.", "PBEsol+U single point (34 atoms, 4 k-points, spin-polarised): 61 s on 16 vCPUs (Intel Xeon).", "PBEsol+U search for the lowest filling of the orbitals (34 atoms, 4 k-points, spin-polarised, light settings): 2.8 min on 16 vCPUs (AMD EPYC).", "PBEsol+U search for the lowest filling of the orbitals (17 atoms, 2×2×2 k-mesh, spin-polarised, light settings): 1.7 min on 4 vCPUs (AMD EPYC).", "HSEsol relaxation (17 atoms, 2×2×2 k-mesh, spin-polarised, 5 steps): 8.8 min on 16 vCPUs (Intel Xeon).", "HSEsol relaxation (34 atoms, 4 k-points, spin-polarised, 5 steps): 13 min on 32 vCPUs (AMD EPYC).", "HSEsol relaxation, with its SCF unconverged (34 atoms, 4 k-points, spin-polarised): 2.5 min on 32 vCPUs (AMD EPYC).", "r²SCAN single point, with its SCF unconverged (34 atoms, 128 k-points, spin-polarised): 14 min on 16 vCPUs (Intel Xeon).", "Together these used 45 vCPU-hours."]}}